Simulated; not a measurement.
{"formula": "GaTiVO6", "space_group": "P4_2nm", "property": "effective masses", "method": {"name": "r²SCAN without spin–orbit coupling or phonons, as the bare bands' conductivity masses, averaged over each edge's carriers at 300 K", "program": "The DFT code and BoltzTraP2 26.3.1"}, "notes": ["A carrier's mass is the harmonic mean over directions.", "The distance to the next band is the least at one k-point, among the states within 0.1 eV of the edge.", "The remaining notes are on the crystal's structure and ground state.", "The gap in r²SCAN is typically 20 to 30% too narrow, by our tests."], "caution": "Some of these results are doubtful; see the notes after them.", "structure": {"cell": {"a": 4.55, "c": 8.7}, "sites": [["Ga", "2a", 0, 0, 0], ["Ti", "2a", 0, 0, 0.3289], ["V", "2a", 0, 0, 0.6629], ["O", "4c", 0.1918, 0.1918, 0.5131], ["O", "4c", 0.1948, 0.1948, 0.8301], ["O", "4c", 0.2033, 0.2033, 0.1718]], "relaxed_in": "r²SCAN", "starting_structure": "a calculated one from the Alexandria database"}, "values": {"electron_mass_mₑ": 2.7, "electron_masses_by_direction_mₑ": {"in the ab plane": 4.3, "along c": 1.6}, "electron_density_of_states_mass_mₑ": 2.5, "effective_density_of_conduction_states_at_300_K_per_cm3": 1e+20, "conduction_bottom_at": "Γ", "distance_to_the_next_conduction_band_eV": 0.08, "hole_mass_mₑ": 2.0, "hole_masses_by_direction_mₑ": {"in the ab plane": 1.7, "along c": 2.8}, "hole_density_of_states_mass_mₑ": 2.0, "effective_density_of_valence_states_at_300_K_per_cm3": 7.2e+19, "valence_top_at": "Γ", "distance_to_the_next_valence_band_eV": 0.27}, "ground_state": {"method": "r²SCAN", "program": "dft", "energy_above_hull_meV_per_atom": 78, "magnetic_order": "none"}, "notes_on_the_results": {"notes": ["The gap of these bands, 1.31 eV, is well under HSE06's with spin–orbit coupling, 2.41, so their edges may be other states than the real ones, or have other shapes."], "on_the_method": {"known_error": "These bands' gap is far from HSE06's, which our tests don't cover, and a light band's mass can then be off by a factor of two or more."}}, "run_times": {"this_property": ["r²SCAN single point with band energies, 2 runs (18 atoms, 75 k-points): 13 s (bands at 25 k-points) and 18 s (bands at 40 k-points) on 4 vCPUs (AMD EPYC).", "r²SCAN single point with band energies, 4 runs (18 atoms, 75 k-points): from 11 s (bands at 90 k-points) to 28 s (bands at 320 k-points) on 16 vCPUs (AMD EPYC), summing to 71 s.", "BoltzTraP2, band interpolation and Boltzmann transport (18 atoms, 6 bands, 258 irreducible k-points): 11 s on 4 vCPUs (AMD EPYC).", "Together these used 22 vCPU-minutes."]}}